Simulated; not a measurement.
{"formula": "Ta2Ru6B", "space_group": "Fm-3m", "property": "orbital make-up of the electronic states", "method": {"name": "r²SCAN, with Löwdin's projections of the states", "program": "our DFT code", "known_error": "In our tests on 61 crystals, our DFT code and VASP agreed within 0.05 eV on a centre and 1 point on a share nine times in ten, but another choice of orbitals often changes a share by 10 to 60% of itself, and typically moves a centre by 0.1 eV, or by 0.3 for an early metal's d and 0.7 for a metal's p."}, "notes": ["Our DFT code projects the states on free atoms' orbitals, made orthogonal by Löwdin's method, and our own script averages over energy, so counts and shares are approximate.", "A shell's centre is the mean energy of the middle 80% of its filled states, over all its element's atoms, and its marks are the means around their 10% and 90% points. Its count includes its share of the bonds, so a formally empty shell has one too.", "Energies are from the Fermi level, and states are counted down to −12 eV, or −17 for Ta 5d and B 2p. A shell may have gaps between its marks, so its centre is a mean and needn't be a level. Weight in a distant band can pull a mark far out, and the centre too.", "Densities of states are of both spins, and are converged to about 5%, except beside narrow peaks and in dips. Those at the Fermi level are averaged over about 0.1 eV, so beside a steep edge they take in its tail.", "The rest of the states lies in shells that aren't named, such as most elements' outer s, or in no orbital, as between the atoms. Most metals' empty p shells aren't projected on, so their neighbours' counts and shares take in part of that weight.", "These states are calculated without spin–orbit coupling, which would split Ta 5d."], "values": {"filled_shells": {"Ta 5d": {"electrons_per_atom": 3.7, "centre_eV": -2.7, "lower_mark_eV": -5.1, "upper_mark_eV": -0.7}, "Ru 4d": {"electrons_per_atom": 7.2, "centre_eV": -2.73, "lower_mark_eV": -5.2, "upper_mark_eV": -0.6}, "B 2p": {"electrons_per_atom": 2.4, "centre_eV": -4.71, "lower_mark_eV": -6.3, "upper_mark_eV": -1.5}}, "states_at_the_fermi_level_per_eV_per_atom": 0.63, "mean_states_per_eV_per_atom_in_ranges_from_the_fermi_level": {"−1.5 to 0 eV": 1.16, "−0.3 to 0 eV": 0.64, "0 to 0.3 eV": 0.58, "0 to 1.5 eV": 0.42}, "shares_at_the_fermi_level_percent": {"Ru 4d": 82, "Ta 5d": 7, "B 2p": 2, "the rest": 8}, "states_at_the_fermi_level_per_eV_per_atom_of_its_element": {"Ta 5d": 0.21, "Ru 4d": 0.78, "B 2p": 0.1}}, "structure": {"cell": {"a": 7.897}, "sites": [["Ta", "8c", 0.25, 0.25, 0.25], ["Ru", "24e", 0.2595, 0, 0], ["B", "4a", 0, 0, 0]], "relaxed_in": "r²SCAN", "starting_structure": "a calculated one from the Open Quantum Materials Database"}, "ground_state": {"method": "r²SCAN", "program": "our DFT code", "energy_above_hull_meV_per_atom": 13, "magnetic_order": "none"}, "notes_on_the_results": {"notes": ["Within 1.5 eV of the Fermi level the density of states, per eV and atom and averaged over about 0.1 eV, is highest (1.53) at −1.45 eV. Within 1.5 eV of the Fermi level it is lowest (0.31) at +0.70 eV."]}, "run_times": {"this_property": ["Our DFT code, r²SCAN single point with density of states (9 atoms, 8×8×8 k-mesh, 15×15×15 k-mesh for the density of states): 27 s on 4 vCPUs (AMD EPYC)."]}}